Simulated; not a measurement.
{"formula": "CoGaAsO", "space_group": "P4/nmm", "property": "orbital make-up of the electronic states", "method": {"name": "r²SCAN, with Löwdin's projections of the states", "program": "our DFT code", "known_error": "In our tests on 61 crystals, our DFT code and VASP agreed within 0.05 eV on a centre and 1 point on a share nine times in ten, but another choice of orbitals often changes a share by 10 to 60% of itself, and typically moves a centre by 0.1 eV, or by 0.3 for an early metal's d and 0.7 for a metal's p."}, "notes": ["Our DFT code projects the states on free atoms' orbitals, made orthogonal by Löwdin's method, and our own script averages over energy, so counts and shares are approximate.", "A shell's centre is the mean energy of the middle 80% of its filled states, over all its element's atoms, and its marks are the means around their 10% and 90% points. Its count includes its share of the bonds, so a formally empty shell has one too.", "What a shell has below the lowest energy that is counted, as in the 2s bands of N, O and F, is left out, so its count can be short.", "Energies are from the Fermi level, and states are counted down to −12 eV, or −17 for Ga 4s and As 4s. A shell may have gaps between its marks, so its centre is a mean and needn't be a level. Weight in a distant band can pull a mark far out, and the centre too.", "Densities of states are of both spins, and are converged to about 5%, except beside narrow peaks and in dips. Those at the Fermi level are averaged over about 0.1 eV, so beside a steep edge they take in its tail.", "The rest of the states lies in shells that aren't named, such as most elements' outer s, or in no orbital, as between the atoms. Most metals' empty p shells aren't projected on, so their neighbours' counts and shares take in part of that weight."], "caution": "The crystal's structure or ground state is in some doubt; see the notes after the results.", "values": {"filled_shells": {"Co 3d": {"electrons_per_atom": 7.9, "centre_eV": -1.79, "lower_mark_eV": -3.8, "upper_mark_eV": -0.6}, "Ga 4s": {"electrons_per_atom": 0.9, "centre_eV": -5.07, "lower_mark_eV": -8.6, "upper_mark_eV": -0.2}, "Ga 4p": {"electrons_per_atom": 1.0, "centre_eV": -4.02, "lower_mark_eV": -7.8, "upper_mark_eV": -0.3}, "As 4s": {"electrons_per_atom": 1.7, "centre_eV": -11.01, "lower_mark_eV": -12.2, "upper_mark_eV": -5.5}, "As 4p": {"electrons_per_atom": 3.4, "centre_eV": -3.39, "lower_mark_eV": -5.0, "upper_mark_eV": -1.3}, "O 2p": {"electrons_per_atom": 4.9, "centre_eV": -5.1, "lower_mark_eV": -7.9, "upper_mark_eV": -2.7}}, "states_at_the_fermi_level_per_eV_per_atom": 0.32, "mean_states_per_eV_per_atom_in_ranges_from_the_fermi_level": {"−1.5 to 0 eV": 0.86, "−0.3 to 0 eV": 0.56, "0 to 0.3 eV": 0.19, "0 to 1.5 eV": 0.4}, "shares_at_the_fermi_level_percent": {"Co 3d": 37, "As 4p": 18, "Ga 4s": 17, "Ga 4p": 14, "O 2p": 6, "As 4s": 2, "the rest": 5}, "states_at_the_fermi_level_per_eV_per_atom_of_its_element": {"Co 3d": 0.48, "Ga 4s": 0.22, "Ga 4p": 0.18, "As 4s": 0.03, "As 4p": 0.24, "O 2p": 0.084}}, "structure": {"origin_choice": 2, "cell": {"a": 3.621, "c": 9.542}, "sites": [["Co", "2a", 0.75, 0.25, 0], ["Ga", "2c", 0.25, 0.25, 0.4103], ["As", "2c", 0.25, 0.25, 0.8544], ["O", "2b", 0.75, 0.25, 0.5]], "relaxed_in": "r²SCAN", "starting_structure": "a calculated one from the Open Quantum Materials Database"}, "ground_state": {"method": "r²SCAN", "program": "our DFT code", "energy_above_hull_meV_per_atom": 436, "magnetic_order": "antiferromagnetic"}, "notes_on_the_results": {"notes": ["Within 1.5 eV of the Fermi level the density of states, per eV and atom and averaged over about 0.1 eV, is highest (1.31) at −1.00 eV. It stays above half of that from −1.38 to −0.33 eV. Within 1.5 eV of the Fermi level it is lowest (0.15) at +0.30 eV.", "The remaining notes are on the crystal's structure and ground state.", "DFT often gives a metal weak moments that the real one lacks, so this one's may not be real."]}, "run_times": {"this_property": ["Our DFT code, r²SCAN single point with density of states (16 atoms, 300 k-points, 1,296-point k-mesh for the density of states, spin-polarised): 49 s on 16 vCPUs (AMD EPYC)."]}}